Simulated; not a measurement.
{"formula": "C11H13N3O8", "space_group": "P-1", "property": "spin–orbit splittings at the band edges", "method": {"name": "r²SCAN with spin–orbit coupling", "program": "dft", "known_error": "In our tests on 11 semiconductors with no atom heavier than tellurium, r²SCAN's split-off energies were typically 5% under the measured ones (in Carrier and Wei, arXiv:cond-mat/0403409), while its gaps are usually too narrow, and its spin splittings have had only one test against measurement (Sakano et al., arXiv:1205.3005)."}, "notes": ["The bands, and so the gap, were made self-consistent with spin–orbit coupling, with no atom moved.", "The crystal has an inversion, which with time reversal keeps every level twofold, so no band's spins are split.", "Coordinates of k are in the reciprocal axes of the conventional cell.", "The remaining notes are on the crystal's structure and ground state.", "In a crystal of molecules, the gap in r²SCAN+rVV10 was typically 35 to 45% narrower than by G₀W₀ in our tests."], "structure": {"cell": {"a": 5.298, "b": 11.727, "c": 11.517, "alpha": 118.21, "beta": 90.69, "gamma": 95.11}, "sites": [["C", "2i", -0.0023, 0.3476, 0.2473], ["C", "2i", 0.0049, 0.2022, 0.1986], ["C", "2i", 0.0822, 0.6273, 0.8665], ["C", "2i", 0.2246, 0.8838, 0.8834], ["C", "2i", 0.2664, 0.4131, 0.3023], ["C", "2i", 0.2862, 0.5583, 0.3754], ["C", "2i", 0.3282, 0.2786, 0.7559], ["C", "2i", 0.319, 0.8682, 0.2374], ["C", "2i", 0.3994, 0.9331, 0.6049], ["C", "2i", 0.4533, 0.0773, 0.6872], ["C", "2i", 0.4426, 0.6658, 0.1691], ["H", "2i", 0.039, 0.6878, 0.0479], ["H", "2i", 0.0352, 0.1863, 0.2836], ["H", "2i", 0.0361, 0.952, 0.5657], ["H", "2i", 0.1226, 0.7916, 0.4865], ["H", "2i", 0.1679, 0.1691, 0.1385], ["H", "2i", 0.2093, 0.5226, 0.6339], ["H", "2i", 0.1881, 0.3395, 0.7537], ["H", "2i", 0.1784, 0.928, 0.2329], ["H", "2i", 0.3355, 0.3798, 0.3696], ["H", "2i", 0.3881, 0.0569, 0.9565], ["H", "2i", 0.3999, 0.3851, 0.224], ["H", "2i", 0.4013, 0.5612, 0.1105], ["H", "2i", 0.4811, 0.2909, 0.5076], ["O", "2i", 0.0614, 0.3191, 0.0315], ["O", "2i", 0.114, 0.6218, 0.3765], ["O", "2i", 0.1782, 0.6103, 0.6542], ["O", "2i", 0.2384, 1.0016, 0.8947], ["O", "2i", 0.2544, 0.5643, 0.8627], ["O", "2i", 0.3801, 0.8505, 0.9382], ["O", "2i", 0.4292, 0.138, 0.4091], ["O", "2i", 0.488, 0.3889, 0.5635], ["N", "2i", 0.1665, 0.8892, 0.5489], ["N", "2i", 0.276, 0.1504, 0.6848], ["N", "2i", 0.2684, 0.7395, 0.1659]], "relaxed_in": "r²SCAN+rVV10", "starting_structure": "a measured one from the Crystallography Open Database"}, "values": {"r²SCAN_gap_without_the_coupling_eV": 2.91, "r²SCAN_gap_with_the_coupling_eV": 2.91, "valence_top_at": "near k = (0, 0.17, 0)", "conduction_bottom_at": "zone-boundary point k = (0.5, 0, 0)", "valence_spin_splitting_meV": 0, "valence_spin_splitting_coefficient_α_eV_Å": 0, "conduction_spin_splitting_meV": 0, "conduction_spin_splitting_coefficient_α_eV_Å": 0}, "ground_state": {"method": "r²SCAN+rVV10", "program": "dft", "energy_above_hull_meV_per_atom": 190, "magnetic_order": "none"}, "notes_on_the_results": {"notes": ["Without the coupling, neither edge is a threefold level that lies clear of the other bands, so no split-off energy is given.", "The remaining notes are on the crystal's structure and ground state.", "Its volume ends 7% smaller than in the measured structure from which it began. The calculation leaves out thermal and zero-point expansion."]}, "run_times": {"this_property": ["r²SCAN single point, 2 runs (70 atoms): 7 s (16 k-points) and 27 s (72 k-points) on 16 vCPUs (AMD EPYC).", "r²SCAN single point with band energies, 2 runs (70 atoms, 16 k-points): 12 s (bands at 29 k-points) and 16 s (bands at 81 k-points) on 16 vCPUs (AMD EPYC).", "r²SCAN+SOC single point with band energies (70 atoms, 16 k-points, with a search for the band edges over many further k-points): 24 s on 16 vCPUs (AMD EPYC).", "Together these used 23 vCPU-minutes."]}}